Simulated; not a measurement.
{"formula": "KLiSrBr4", "space_group": "P2_1/m", "property": "Bader charges", "method": {"name": "r²SCAN+rVV10, with Bader's analysis of the density", "program": "our DFT code", "known_error": "In our tests on over 100 crystals, our DFT code's and VASP's mean charges of an element differed by 0.01 e in the median, and by about 0.3 e at most, in perchlorates, where our DFT code's match a calculation with all the electrons."}, "notes": ["A Bader charge is not an oxidation state: in a salt it's usually smaller, and in an alloy it also counts how the atoms share the space.", "Our own script averages the atoms' charges, and gives any maximum of the density on a bond between two like atoms of a non-metal or metalloid to those atoms.", "The remaining notes are on the crystal's structure and ground state.", "The gap of a halide in r²SCAN+rVV10 is typically 25 to 35% too narrow, by our tests."], "structure": {"cell": {"a": 7.088, "b": 7.183, "c": 8.843, "beta": 108.42}, "sites": [["K", "2e", 0.2508, 0.25, 0.4399], ["Li", "2e", 0.7302, 0.25, 0.808], ["Sr", "2e", 0.2716, 0.25, 0.943], ["Br", "2e", 0.9296, 0.25, 0.6301], ["Br", "2e", 0.9354, 0.25, 0.0895], ["Br", "4f", 0.4886, 0.5054, 0.7675]], "relaxed_in": "r²SCAN+rVV10", "starting_structure": "a calculated one from the Alexandria database"}, "values": {"mean_charges_e": {"K": 0.86, "Li": 0.88, "Sr": 1.6, "Br": -0.84}, "mean_basin_volumes_Å3": {"K": 22.5, "Li": 3.5, "Sr": 19.8, "Br": 42.0}}, "ground_state": {"method": "r²SCAN+rVV10", "program": "our DFT code", "energy_above_hull_meV_per_atom": 39, "magnetic_order": "none"}, "run_times": {"this_property": ["Our DFT code, r²SCAN+rVV10 single point with Bader charges (14 atoms, 96 k-points): 15 s on 16 vCPUs (Intel Xeon)."]}}